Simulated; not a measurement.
{"formula": "Mo6AlGe", "space_group": "Pm-3", "property": "electric field gradients and quadrupole couplings", "method": {"name": "r²SCAN", "program": "dft", "known_error": "In our tests on 74 crystals, 83 quadrupole couplings of various elements lay typically 10% from the measured ones, and within 25% four times in five, though small ones can be far off."}, "notes": ["The gradients are for atoms at rest. Vzz is the tensor's principal value of largest size. A coupling is the size of eQVzz/h, for the isotope's tabulated quadrupole moment Q (Stone, IAEA, INDC(NDS)-0833, 2021)."], "caution": "Some of these results are doubtful; see the notes after them.", "structure": {"cell": {"a": 4.941}, "sites": [["Mo", "6f", 0.2501, 0, 0.5], ["Al", "1a", 0, 0, 0], ["Ge", "1b", 0.5, 0.5, 0.5]], "relaxed_in": "r²SCAN", "starting_structure": "a calculated one, made by putting other elements into a structure from the Materials Project or the Crystallography Open Database and relaxing it with the learned potential PET-OMat"}, "values": {"sites": {"Mo": {"Vzz_1e21_V_per_m2": 6.64, "asymmetry": 0.81, "Vzz_axis": "along ⟨100⟩ (towards a neighbouring Mo)", "isotope": "95Mo", "quadrupole_coupling_size_MHz": 3.53, "highest_NQR_line_MHz": 0.964}, "Al": {"Vzz_1e21_V_per_m2": 0.0}, "Ge": {"Vzz_1e21_V_per_m2": 0.0}}}, "ground_state": {"method": "r²SCAN", "program": "dft", "energy_above_hull_meV_per_atom": 0, "magnetic_order": "none"}, "notes_on_the_results": {"notes": ["By Löwdin's projections, Mo's d orbitals hold 5.35 electrons, and dxy + dx²−y² − (dxz + dyz)/2 − dz² is +0.03, with z along the axis of Vzz. These counts move charge from anions to cations, so they compare only between sites with like neighbours, and to about 0.03 electron. A positive imbalance makes Vzz more positive, but uneven p orbitals, which aren't counted, often outweigh it.", "Where the asymmetry is near 1, Vzz's sign and axis say little."]}, "run_times": {"this_property": ["r²SCAN single point with electric field gradients (8 atoms, 3,456 k-points): 8 s on 16 vCPUs (AMD EPYC).", "r²SCAN single point with electric field gradients (8 atoms, 1,458 k-points): 13 s on 4 vCPUs (AMD EPYC).", "r²SCAN single point (8 atoms, 686 k-points): 9 s on 4 vCPUs (AMD EPYC).", "Together these used 3.6 vCPU-minutes."]}}